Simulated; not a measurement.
{"property": "capture of carriers at a defect's level", "host": "α-Al₂O₃", "formula": "Al2O3", "space_group": "R-3c", "defect": "an interstitial C", "symbol": "C_i", "level": "(+3/+2)", "series": ["Capture at the levels of C_i in α-Al₂O₃", "Capture at the (+3/+2) level of C_i in α-Al₂O₃, alone and with a neighbouring defect", "Capture at the (+3/+2) level of interstitials in α-Al₂O₃", "Capture at the (+3/+2) level of interstitial C, in several hosts"], "method": "Every value is calculated by DFT, and not measured, in our plane-wave PAW DFT code. Each is under its method's name: the screened hybrid HSE06; DD-r²SCAN, which is r²SCAN with a share of 1/ε∞ = 0.322 of unscreened exact exchange; the middle-range hybrid HISS; or plain r²SCAN, whose gap is too narrow. The cell has 190 sites, on r²SCAN's lattice, with one mean-value k-point and smooth cutoffs centred on 510 eV (HSE06 and HISS) and 540 eV (DD-r²SCAN and r²SCAN). Each charge's start came from a search of many sites, shapes and spins in r²SCAN and HSE06. HSE06 relaxed those starts. To find two states that a downhill path joins, one charge's structure is then given the other charge and relaxed. Each method relaxed both states at those spins, and followed each along the line through the minima, with closed shells kept unpolarised. Lower electronic states were searched for at both minima's structures, and not at the other points. The points take a looser SCF tolerance than the default, which moved a test's energy by under 0.2 meV. Where the carrier leaves its orbital on the defect, the difference of the two curves is extended as a straight line. Levels have Kumagai and Oba's correction (Phys. Rev. B 89, 195205), and count from that method's own band edges. The ions beyond the cell are added, as a second vibration that a point charge displaces, to the relaxation energies, Huang–Rhys factors, light, barriers and cross-sections. Cross-sections follow Alkauskas, Yan and Van de Walle (Phys. Rev. B 90, 075202), on each method's anharmonic curves. All take HSE06's electron–phonon coupling with the bands within 26 meV of the edge, uncorrected for the cell's charge, and a point charge's Sommerfeld factor at HSE06's harmonic mean mass. That analysis is by our own code. There is no spin–orbit coupling, dispersion term, vibrational entropy or narrowing of the gap by vibrations.", "lab_check": {"result": "This kind missed most of the marks that were set before it was compared with measurements. Only its levels passed. The figures are HSE06's, mostly for Si, Ge and GaN, and no gate oxide or silicon nitride was checked.", "levels": "Passed in HSE06 and DD-r²SCAN, and missed in the other two. 55 of 57 were found, and missed by 0.13 eV on average (10% of the gap), and by up to 0.67. DD-r²SCAN's missed by 0.13, HISS's by 0.18 and r²SCAN's by 0.28. Differences within a host missed by 0.14 eV, which is 90% of their mean size, though those over 0.2 eV had the right sign in 93% of pairs. The only three in oxides (Ga₂O₃ and ZnO) were all about 0.4 eV too shallow (34 to 71% of their depth). HSE06's gaps of GaN and AlN are 8% too narrow, and the other hybrids' 5 to 16% too wide. Oxides' gaps may be further off.", "relaxation_energies": "Missed. 20 were too large by 0.17 eV on average (53% of the measured mean), as an offset and not a factor, and the other hybrids' were larger still. In GaN about 0.07 eV of that comes from how the measured ones are defined. Changes within a host were good to 28%, and those over 0.1 eV had the right sign in 96% of pairs. Ten phonon energies were 37% too low, largely as they leave out the ions beyond the cell.", "light": "Missed. All 16 energies were too low, by 0.45 eV on average (17%; DD-r²SCAN's missed by 12% and HISS's by 11%) and by up to 1.3 in ZnO, though changes over 0.2 eV within a host all had the right sign. Ten widths in GaN were within 11% on average, but their order was unreliable.", "cross_sections": "Missed badly. 30 of 44 got a value. The 16 that release under three times their relaxation energy were off by a median factor of 10, and by up to 10⁵. The other 14 were off by a median factor of about 6,000, and by up to 10¹⁰ or more, nearly all too low, as were all 7 at attractive centres.", "barriers": "Missed. The cross-sections' own had a value for only 11, which missed by 0.02 eV on average, or as much as their size. Of the 16 classical barriers on the curves, 8 were under 0.1 eV, and the rest were 0.12 to 2.3 eV. So a high barrier or a small cross-section here doesn't show that the real capture is slow."}, "known_error": "A random sample, of 69 levels of 25 defects, was repeated in HSE06 in a cell about twice as large, at one k-point. In gaps over 2 eV the levels moved by 0.3% of the gap on average, the relaxation energies by 1.5% of their mean and the barriers by 5% of theirs. In narrower gaps those were 1.3%, 7% and 27%, the last mostly in a few cases. Cross-sections typically moved under twofold, but at worst by over 10⁵ (in Ge). By the later, fuller set of those repeats, about one in nine distances between the minima, and one in seven Huang–Rhys factors, moved by 10% or more. Searching 26 crossings in all coordinates changed their barriers by about 20% of their mean, and lowered 5 by over 0.1 eV. In a small cell, VASP's HSE06 repeated 172 sums of the two relaxation energies to 0.3% of their mean in the wider gaps, and to 0.5% in the narrower. In one more it ended in another electronic state, and was 55% higher. A barrier that rests on an extended curve is rough. Searching 47 defects again, with three times the random moves, found a state that was over 0.1 eV lower at 5 of their 154 stable charges (3%), all in oxides.", "definitions": "Q is the mass-weighted distance along the straight line from the higher charge's minimum (x = 0) to the lower's (x = 1). A charge's relaxation energy is its energy at the other's structure above its own minimum. Its phonon energy is from the cell's curvature along Q about that minimum, and its Huang–Rhys factor counts the phonons in its relaxation. A barrier on the curves is the least classical energy at which the two states meet, with the carrier at its band's edge. Tunnelling or a crossing off the line can make a real activation energy far lower, and a repulsive centre's field adds to it. Marcus's is (released − λ)²/4λ, for the mean relaxation energy λ, where the two are within twofold. A capture is inverted if it releases more than the final charge's relaxation energy. Light's energies are vertical ones, between the level and that band's edge. They're given where they lie in the gap and both charges keep the carrier on the defect, and don't show that it glows. A width is at half height, for a Gaussian. It takes one vibration along the line for all those in the cell, and so is narrower than they would give wherever soft and stiff ones both take part. A cross-section is for direct capture by many phonons alone, into one final structure, and is the coefficient over √(3kT/m), with the density-of-states mass. It leaves out capture through excited or hydrogen-like states, other vibrations, Auger capture and light, so a real one can be far larger. The carrier is taken to be in its band, though many oxides trap holes by themselves. A host's atom between the sites, with an empty site beside it, has sometimes just swung aside by about 1 Å, with its bonds whole. A small v is a vacancy.", "notes_with_values_in_HSE06_unless_they_name_another_method": ["Some of these results are doubtful; see the notes after them."], "band_gap_eV": {"HSE06": 8.11, "DD-r²SCAN": 10.15, "HISS": 9.45, "r²SCAN": 7.15}, "level_above_valence_band_eV": {"HSE06": 2.39, "DD-r²SCAN": 3.56, "HISS": 3.07, "r²SCAN": 1.62}, "distance_between_the_minima_u½Å": {"HSE06": 3.25, "DD-r²SCAN": 3.37, "HISS": 3.37, "r²SCAN": 3.2}, "longest_move_of_an_atom_Å": {"HSE06": 0.41, "DD-r²SCAN": 0.42, "HISS": 0.42, "r²SCAN": 0.4}, "part_of_each_relaxation_energy_from_ions_beyond_the_cell_eV": 0.39, "states": [{"charge": 3, "net_spin_μB": 1, "structure_in_HSE06": "One C lies between the sites, with 3 O at 1.36 to 1.38 Å and 1 Al at 2.24 Å. Of the host's other atoms, these have drawn apart: Al–O from 1.97 to 2.58 Å.", "relaxation_energy_eV": {"HSE06": 2.36, "DD-r²SCAN": 2.65, "HISS": 2.65, "r²SCAN": 2.17}, "phonon_energy_meV": {"HSE06": 42, "DD-r²SCAN": 43, "HISS": 43, "r²SCAN": 42}, "Huang_Rhys_factor": {"HSE06": 51.0, "DD-r²SCAN": 56.0, "HISS": 56.0, "r²SCAN": 46.0}}, {"charge": 2, "net_spin_μB": 0, "structure_in_HSE06": "One C lies between the sites, with 3 O at 1.41 to 1.48 Å and 1 Al at 1.98 Å. Of the host's other atoms, these have drawn apart: Al–O from 1.97 to 2.64 Å and Al–O from 1.86 to 2.45 Å.", "relaxation_energy_eV": {"HSE06": 2.73, "DD-r²SCAN": 2.94, "HISS": 2.92, "r²SCAN": 2.68}, "phonon_energy_meV": {"HSE06": 55, "DD-r²SCAN": 56, "HISS": 56, "r²SCAN": 55}, "Huang_Rhys_factor": {"HSE06": 46.0, "DD-r²SCAN": 49.0, "HISS": 48.0, "r²SCAN": 45.0}}], "electron_capture": {"reaction": "C_i(+3) + e⁻ → C_i(+2)", "centre": "attractive", "energy_released_eV": {"HSE06": 5.72, "DD-r²SCAN": 6.59, "HISS": 6.37, "r²SCAN": 5.53}, "barrier_on_the_curves_eV": {"HSE06": "over 2.5", "DD-r²SCAN": "over 2.5", "HISS": "over 2.5", "r²SCAN": 2.36}, "Marcus's_barrier_eV": {"HSE06": 0.99, "DD-r²SCAN": 1.29, "HISS": 1.16, "r²SCAN": 0.99}, "emitted_light_eV": {"HSE06": 3.0, "DD-r²SCAN": 3.65, "HISS": 3.46, "r²SCAN": 2.85}, "its_width_at_0_K_eV": {"HSE06": 0.72, "DD-r²SCAN": 0.73, "HISS": 0.72, "r²SCAN": 0.72}, "absorbed_light_that_frees_the_carrier_eV": {"HSE06": 8.08, "DD-r²SCAN": 9.25, "HISS": 9.02}, "doubts_on_the_cross_section": "An attractive centre often captures much faster through its hydrogen-like states.", "direct_multiphonon_cross_section_at_300_K_cm²": {"HSE06": "under 1e-24", "DD-r²SCAN": "under 1e-24", "HISS": "under 1e-24", "r²SCAN": 3.4e-24}, "in_HSE06": {"coupling_eV_per_u½Å": 0.097, "coupling_taken_at": "C_i(+2)", "Sommerfeld_factor_at_300_K": 30.0}}, "hole_capture": {"reaction": "C_i(+2) + h⁺ → C_i(+3)", "centre": "repulsive", "energy_released_eV": {"HSE06": 2.39, "DD-r²SCAN": 3.56, "HISS": 3.07, "r²SCAN": 1.62}, "barrier_on_the_curves_eV": {"HSE06": 0.0, "DD-r²SCAN": 0.13, "HISS": 0.03, "r²SCAN": 0.06}, "Marcus's_barrier_eV": {"HSE06": 0.0, "DD-r²SCAN": 0.05, "HISS": 0.01, "r²SCAN": 0.07}, "emitted_light_eV": {"DD-r²SCAN": 0.9, "HISS": 0.42}, "absorbed_light_that_frees_the_carrier_eV": {"HSE06": 5.12, "DD-r²SCAN": 6.5, "HISS": 5.99, "r²SCAN": 4.3}, "doubts_on_the_cross_section": "A point charge overstates the repulsion of so heavy or weakly screened a carrier.", "direct_multiphonon_cross_section_at_300_K_cm²": {"HSE06": 7.5e-20, "DD-r²SCAN": 5e-21, "HISS": 4.1e-20, "r²SCAN": 1.4e-20}, "its_range_among_the_hybrids_in_decades": 1.2, "in_HSE06": {"coupling_eV_per_u½Å": 0.023, "coupling_taken_at": "C_i(+3)", "Sommerfeld_factor_at_300_K": 5.9e-06, "coefficient_at_300_K_cm³_per_s": 6e-13, "cross_section_cm²": {"150 K": 2.1e-21, "450 K": 3.7e-19}, "its_activation_energy_near_300_K_eV": 0.11}}, "agreement_between_methods": {"the_level_lies": {"in the gap's lower half": "HSE06, DD-r²SCAN, HISS and r²SCAN"}, "the_lower_barrier_on_the_curves_is": {"the hole's": "HSE06, DD-r²SCAN, HISS and r²SCAN"}, "the_electron's_capture_is": {"inverted": "HSE06, DD-r²SCAN, HISS and r²SCAN"}, "the_hole's_capture_is": {"inverted": "HSE06, DD-r²SCAN and HISS", "not inverted": "r²SCAN"}, "range_of_λ_among_the_hybrids_as_percent_of_its_mean": 9}, "atoms_in_HSE06": {"orbital_that_takes_the_carrier": "By Löwdin's projections at x = 0.5 and one k-point, which can make like atoms differ, it has 52% on C1 (mostly p), 11% on O1 (mostly p), 6% on O4 (mostly p), 6% on O5 (mostly p) and 6% on O2 (mostly p), and 0% on the half of the atoms that is furthest from the defect.", "bonds_and_near_distances_that_change_most_Å_from_+3_to_+2": ["Al2–O1 2.050 → 2.449", "Al2–C1 2.357 → 1.981", "Al3–O1 2.171 → 1.905", "Al5–O1 2.386 → 2.131", "Al1–C1 2.239 → 2.407", "Al4–O3 2.312 → 2.471"], "columns": "atom | place at x = 0, in Å from the defect's middle | move to x = 1, in Å | moments at x = 0 and 1, in μB | Bader charges likewise", "nearest_atoms": ["C1 | 0.00 0.00 0.00 | -0.06 -0.01 0.35 | 0.51 0.00 | 1.64 0.90", "O1 | -0.41 0.75 1.06 | -0.29 0.29 -0.02 | 0.10 0.00 | -1.47 -1.49", "O2 | -1.04 -0.48 -0.74 | -0.01 -0.04 0.15 | 0.09 0.00 | -1.46 -1.47", "O3 | 0.93 0.64 -0.79 | -0.04 0.00 0.19 | 0.08 0.00 | -1.46 -1.46", "Al1 | 0.38 -0.78 -2.06 | -0.03 0.06 0.15 | 0.01 0.00 | 2.58 2.59", "Al2 | 0.40 -0.74 2.20 | 0.07 -0.12 -0.15 | 0.03 0.00 | 2.59 2.57", "Al3 | -2.24 0.92 -0.10 | 0.03 0.06 -0.02 | 0.01 0.00 | 2.58 2.59", "O4 | 2.01 -0.55 1.27 | 0.15 -0.05 0.05 | 0.04 0.00 | -1.70 -1.73", "O5 | -0.43 -2.12 1.25 | -0.02 -0.17 0.03 | 0.03 0.00 | -1.70 -1.73", "Al4 | 0.23 2.18 -2.37 | -0.03 0.03 -0.01 | 0.01 0.00 | 2.58 2.58", "Al5 | -2.17 0.72 2.66 | 0.06 0.00 -0.06 | 0.00 0.00 | 2.58 2.59"]}, "curves_in_HSE06": {"columns": "x | Q in u½Å | the cell's energy in eV above its own minimum, of C_i(+3) | of C_i(+2). Brackets mark a point that the curve leaves out, as one charge's electrons are changing their state there or before it, and a dash one that wasn't obtained.", "points": ["-0.93 | -3.01 | 2.621 | 6.687", "-0.71 | -2.31 | 1.426 | 5.256", "-0.49 | -1.60 | 0.632 | 4.146", "-0.27 | -0.87 | 0.172 | 3.247", "0.00 | 0.00 | 0.000 | 2.332", "0.25 | 0.81 | 0.126 | 1.531", "0.50 | 1.63 | 0.484 | 0.786", "0.75 | 2.44 | 1.086 | 0.222", "1.00 | 3.25 | 1.966 | 0.000", "1.20 | 3.92 | 2.887 | 0.172", "1.38 | 4.48 | (3.715) | 0.612", "1.56 | 5.09 | – | 1.407", "1.76 | 5.72 | – | 2.600"]}, "repeats": {"HSE06_in_80_sites_at_one_k_point": {"level_above_valence_band_eV": 2.42, "distance_u½Å": 3.17, "relaxation_energies_eV": [2.39, 2.7], "barriers_eV": {"electron": 2.38, "hole": 0.0}, "sum_of_that_cell's_own_two_relaxation_energies_at_those_structures_eV": {"HSE06 in our DFT code": 4.038, "HSE06 in VASP 6.6.1, at 600 eV": 4.031, "the RPA on HSE06's orbitals, in our DFT code, for which one k-point is rough, above all in a narrow gap": 4.192}}, "HSE06_in_380_sites_at_one_k_point": {"level_above_valence_band_eV": 2.42, "distance_u½Å": 3.4, "relaxation_energies_eV": [2.35, 2.74], "barriers_eV": {"electron": "over 2.5", "hole": 0.0}, "cross_sections_at_300_K_cm²": {"electron": "under 1e-24", "hole": 4.1e-20}}}, "host_crystal": {"primitive_cell_Å": ["-4.7596 0.0000 0.0000", "2.3798 -4.1219 0.0000", "-2.3798 1.3740 4.3321"], "supercell_matrix": [[-2, -3, -1], [0, 2, -1], [3, 0, -1]], "nearest_image_Å": 12.7, "means_over_directions_in_r²SCAN": {"optical_permittivity": 3.1, "static_permittivity": 10.1, "mean_longitudinal_optical_phonon_meV": 108}, "masses_of_one_band_and_valley_in_HSE06": {"electron": {"density_of_states": 0.38, "harmonic_mean": 0.38}, "hole": {"density_of_states": 2.1, "harmonic_mean": 0.9}}}, "notes_on_the_results": {"notes_with_values_in_HSE06_unless_they_name_another_method": ["The search for starts, in HSE06 or r²SCAN, met a state well under its own lowest C_i(+3), at this charge or another, in which the host had rearranged further or another defect had formed. That state wasn't taken as a start.", "The search for starts, in HSE06 or r²SCAN, met a state well under its own lowest C_i(+2), at this charge or another, in which the host had rearranged further or another defect had formed. That state wasn't taken as a start.", "In HSE06 and HISS the bound on the electron's barrier holds only on this straight line. Two parabolas with the mean relaxation energy would cross at under half that height, so a bent path may be far lower."]}, "run_times": ["HSE06 relaxation and search for lower electronic states in our DFT code, 3 runs (191 atoms): 25 to 34 s each on one H200.", "HSE06 in our DFT code: both charges' relaxations, the points of both curves, and the searches for lower electronic states, 3 runs (81 to 381 atoms): 67 to 339 s each on one H200.", "HSE06 relaxation of the perfect supercell, and band edges in the primitive cell, in our DFT code, 3 runs (80 to 380 atoms): 9 to 22 s each on one H200.", "HSE06 electron–phonon couplings with the band edges in our DFT code, 2 runs (191 to 381 atoms): 106 to 347 s each on one H200.", "DD-r²SCAN in our DFT code: both charges' relaxations, the points of both curves, and the searches for lower electronic states (191 atoms): 178 s on one H200.", "DD-r²SCAN relaxation of the perfect supercell, and band edges in the primitive cell, in our DFT code (190 atoms): 14 s on one H200.", "HISS in our DFT code: both charges' relaxations, the points of both curves, and the searches for lower electronic states (191 atoms): 173 s on one H200.", "HISS relaxation of the perfect supercell, and band edges in the primitive cell, in our DFT code (190 atoms): 28 s on one H200.", "r²SCAN in our DFT code: both charges' relaxations, the points of both curves, and the searches for lower electronic states (191 atoms): 366 s on 32 vCPUs (AMD EPYC).", "r²SCAN relaxation of the perfect supercell, and band edges in the primitive cell, in our DFT code (190 atoms): 12 s on 32 vCPUs (AMD EPYC).", "two points in the RPA on HSE06's orbitals in our DFT code, in the small cell, 2 runs (81 atoms): 84 to 106 s each on one H200."]}